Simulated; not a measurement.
{"formula": "MgCN2", "space_group": "P6_3/mmc", "property": "Seebeck coefficient against doping and temperature", "of": {"carriers": "holes"}, "method": {"name": "Boltzmann equation at a constant relaxation time, on r²SCAN's bands with spin–orbit coupling", "program": "The DFT code and BoltzTraP2 26.3.1", "known_error": "In our only tests with gaps over 1 eV in r²SCAN, on three oxides and TiCoSb, whose gaps reach 2.2 eV, it fell short of all 14 measured coefficients, typically by a third. Our checks add no k-points between the lines that a note describes, so a value can occasionally be off by several times what they show, above all where many bands cross near an edge, as in a supercell."}, "notes": ["Each mass is that of one parabolic band with as many holes and the same conductivity or Seebeck coefficient.", "The values without an axis are for grains of all orientations side by side.", "While one sign of carrier conducts, the coefficient depends on how the relaxation time changes with energy, and not on its length. The second set of values has scattering in proportion to the density of states, which in doped crystals missed measurements by more, nearly always falling short, and sometimes had the wrong sign.", "Doping only moves the Fermi level in the static crystal's bands, which is crude at 10²¹ per cm³. Phonon drag and polarons are left out, and whether the crystal can be so doped or so heated isn't calculated.", "The remaining notes are on the crystal's structure and ground state.", "The gap in r²SCAN is typically 20 to 30% too narrow, by our tests."], "caution": "Some of these results are doubtful; see the notes after them.", "values": {"net_doping_per_cm3": [1e+18, 1e+19, 1e+20, 1e+21], "seebeck_coefficient_microvolt_per_K": {"300 K": [649, 451, 258, 94], "600 K": [739, 541, 344, 160], "900 K": [793, 595, 397, 208]}, "seebeck_coefficient_with_scattering_by_density_of_states_microvolt_per_K": {"300 K": [595, 398, 212, 65], "600 K": [689, 491, 295, 117], "900 K": [739, 541, 344, 156]}, "seebeck_coefficient_by_axis_microvolt_per_K": {"a": {"300 K": [656, 458, 264, 96], "600 K": [745, 547, 350, 165], "900 K": [800, 602, 404, 215]}, "c": {"300 K": [644, 446, 252, 91], "600 K": [733, 535, 338, 155], "900 K": [786, 587, 390, 200]}}, "conductivity_over_relaxation_time_1e18_per_ohm_m_s": {"300 K": [0.014, 0.14, 1.4, 15], "600 K": [0.014, 0.14, 1.4, 14], "900 K": [0.014, 0.14, 1.4, 14]}, "conductivity_over_relaxation_time_by_axis_1e18_per_ohm_m_s": {"a": {"300 K": [0.01, 0.1, 1.0, 11], "600 K": [0.011, 0.11, 1.1, 11], "900 K": [0.011, 0.11, 1.1, 11]}, "c": {"300 K": [0.022, 0.22, 2.2, 22], "600 K": [0.021, 0.21, 2.1, 21], "900 K": [0.02, 0.2, 2.0, 20]}}, "fermi_level_below_the_valence_band_top_eV": {"300 K": [-0.12, -0.06, 0.0, 0.11], "600 K": [-0.31, -0.19, -0.06, 0.09], "900 K": [-0.51, -0.33, -0.15, 0.06]}, "conductivity_mass_in_electron_masses": {"300 K": [2.0, 2.0, 2.0, 1.9], "600 K": [2.0, 2.0, 2.0, 2.0], "900 K": [2.0, 2.0, 2.0, 2.0]}, "seebeck_mass_in_electron_masses": {"300 K": [3.3, 3.3, 3.4, 3.3], "600 K": [3.4, 3.4, 3.4, 3.4], "900 K": [3.4, 3.4, 3.4, 3.4]}, "highest_power_factor_over_relaxation_time_1e10_W_per_m_K2_s": {"300 K": 13, "600 K": 37, "900 K": 60}, "doping_at_that_power_factor_per_cm3": {"300 K": 6e+20, "600 K": 1e+21, "900 K": 1e+21}, "seebeck_coefficient_at_that_power_factor_microvolt_per_K": {"300 K": 128, "600 K": 160, "900 K": 208}, "gap_of_these_bands_eV": 4.17}, "structure": {"cell": {"a": 3.263, "c": 9.421}, "sites": [["Mg", "2a", 0, 0, 0], ["C", "2c", "1/3", "2/3", 0.25], ["N", "4f", "1/3", "2/3", 0.1202]], "relaxed_in": "r²SCAN", "starting_structure": "a calculated one from the Alexandria database"}, "ground_state": {"method": "r²SCAN", "program": "dft", "energy_above_hull_meV_per_atom": 0, "magnetic_order": "none"}, "notes_on_the_results": {"notes": ["The bands have a gap of 4.17 eV, against a gap of 4.18 eV without spin–orbit coupling.", "Within 0.3 eV of their top, the valence bands have maxima at Γ (one valley, shared by 2 bands) and at A (one valley, 0.28 eV lower). Valleys with a barrier of under 15 meV between them count as one. Where two bands cross, the interpolation can make the crossing look like a valley.", "The sums count the calculated bands' states within 1.2 eV of the band edges, with BoltzTraP2's limit on the Fermi function's argument (fd._FD_XMAX) set to 60. For the second set, our script finds the mean squared velocity at each energy in bins of 0.005 meV, on up to eight randomly shifted k-meshes.", "BoltzTraP2 interpolated the bands from 540 k-points that symmetry leaves distinct, and misses further points near the edges by about 1 meV. The crystal's lattice planes lie up to 9.4 Å apart, so each k-point near a band edge was put on a line of 16 across the zone, at right angles to those planes. As a check, the sums were repeated with lines of half as many, and with a Fourier series that is smoother from one line to the next, each time with other random shifts. That changes the given tables of Seebeck coefficients and conductivities by 2% or less, with a coefficient's size taken as at least 86 μV/K and at most 500.", "The highest power factor is sought among the dopings of 10¹⁷ to 10²¹ per cm³ that give the coefficient the carriers' own sign, and leave the Fermi level within 0.5 eV of the gap. At 600 and 900 K it is still rising at one of those limits."]}, "run_times": {"this_property": ["r²SCAN+SOC single point with band energies, 2 runs (8 atoms, 147 k-points): 4 s (bands at 57 k-points) and 9 s (bands at 128 k-points) on 16 vCPUs (AMD EPYC).", "r²SCAN+SOC single point with band energies (8 atoms, 147 k-points, bands at 26 k-points): 7 s on 4 vCPUs (AMD EPYC).", "r²SCAN+SOC single point with band energies, 2 runs (8 atoms, 147 k-points): 39 s (bands at 187 k-points) and 43 s (bands at 188 k-points) on 4 vCPUs (Intel Xeon).", "BoltzTraP2, band interpolation and Boltzmann transport, 3 runs (8 atoms, 6 bands): from 19 s (360 irreducible k-points) to 32 s (540 irreducible k-points) on 4 vCPUs (AMD EPYC), summing to 80 s.", "BoltzTraP2, band interpolation and search for valleys (8 atoms, 6 bands, 171 irreducible k-points): 3 s on 4 vCPUs (AMD EPYC).", "Together these used 15 vCPU-minutes."]}}